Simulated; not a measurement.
{"formula": "MgFeIrO6", "space_group": "P-31c", "property": "orbital make-up of the electronic states", "method": {"name": "r²SCAN+U (U = 2.5 eV on Fe), with Löwdin's projections of the states", "program": "our DFT code", "known_error": "In our tests on eleven compounds of Cr to Ni, VASP's U, which acts on other orbitals than our DFT code's, gave the d states 1 to 9 points more of the valence edge, in one made the lowest empty state another band's, and moved the d states' centre up by up to 0.4 eV and the anion's p down by up to 0.6 in the five where those were compared, while another choice of orbitals often changes a share by 10 to 60% of itself."}, "notes": ["Our DFT code projects the states on free atoms' orbitals, made orthogonal by Löwdin's method, and our own script averages over energy, so counts and shares are approximate.", "A shell's centre is the mean energy of the middle 80% of its filled states, over all its element's atoms, and its marks are the means around their 10% and 90% points. Its count includes its share of the bonds, so a formally empty shell has one too.", "What a shell has below the lowest energy that is counted, as in the 2s bands of N, O and F, is left out, so its count can be short.", "Energies are from the Fermi level, and states are counted down to −12 eV. A shell may have gaps between its marks, so its centre is a mean and needn't be a level. Weight in a distant band can pull a mark far out, and the centre too.", "The U lowers the filled states of the shell that it acts on and raises the empty ones, so these figures depend on its size.", "Densities of states are of both spins, and are converged to about 5%, except beside narrow peaks and in dips. Those at the Fermi level are averaged over about 0.1 eV, so beside a steep edge they take in its tail.", "The rest of the states lies in shells that aren't named, such as most elements' outer s, or in no orbital, as between the atoms. Most metals' empty p shells aren't projected on, so their neighbours' counts and shares take in part of that weight.", "These states are calculated without spin–orbit coupling, which would split Ir 5d.", "The remaining notes are on the crystal's structure and ground state.", "The magnetic orders were compared without spin–orbit coupling, which is strong on Ir, and can change which is lowest.", "r²SCAN+U can choose the wrong magnetic order, or give one to a crystal that really has none."], "caution": "The crystal's structure or ground state is in some doubt; see the notes after the results.", "structure": {"cell": {"a": 4.996, "c": 8.608}, "sites": [["Mg", "2c", "1/3", "2/3", 0.25], ["Fe", "2b", 0, 0, 0], ["Ir", "2d", "2/3", "1/3", 0.25], ["O", "12i", 0.0205, 0.3509, 0.6265]], "relaxed_in": "r²SCAN+U (U = 2.5 eV on Fe)", "starting_structure": "a calculated one from the Alexandria database"}, "values": {"filled_shells": {"Fe 3d": {"electrons_per_atom": 5.6, "centre_eV": -6.2, "lower_mark_eV": -7.8, "upper_mark_eV": -2.3}, "Ir 5d": {"electrons_per_atom": 5.9, "centre_eV": -5.76, "lower_mark_eV": -7.5, "upper_mark_eV": -1.2}, "O 2p": {"electrons_per_atom": 4.9, "centre_eV": -3.33, "lower_mark_eV": -6.9, "upper_mark_eV": -1.1}}, "states_at_the_fermi_level_per_eV_per_atom": 0.28, "mean_states_per_eV_per_atom_in_ranges_from_the_fermi_level": {"−1.5 to 0 eV": 0.49, "−0.3 to 0 eV": 0.25, "0 to 0.3 eV": 0.38, "0 to 1.5 eV": 0.3}, "shares_at_the_fermi_level_percent": {"O 2p": 64, "Ir 5d": 31, "Fe 3d": 3, "the rest": 3}, "states_at_the_fermi_level_per_eV_per_atom_of_its_element": {"Fe 3d": 0.065, "Ir 5d": 0.77, "O 2p": 0.27}}, "ground_state": {"method": "r²SCAN+U", "program": "our DFT code", "energy_above_hull_meV_per_atom": 122, "magnetic_order": "ferrimagnetic"}, "notes_on_the_results": {"notes": ["Within 1.5 eV of the Fermi level the density of states, per eV and atom and averaged over about 0.1 eV, is highest (0.86) at the lower end of that range. Within 1.5 eV of the Fermi level it is lowest (0.000) at the upper end of that range.", "The remaining notes are on the crystal's structure and ground state.", "The electrons with a U may settle in several states, and this is the lowest that a search found in this cell.", "The crystal comes out as a metal with its U, which suits insulators: a U favours moments, and an order of charges or orbitals that would open a gap can be missed.", "Spin–orbit coupling takes the ground state's density of states at the Fermi level from 0.28 to 0.35 per eV per atom."]}, "run_times": {"this_property": ["Our DFT code, r²SCAN+U single point with density of states (18 atoms, 256 k-points, 1,800-point k-mesh for the density of states, spin-polarised): 43 s on 16 vCPUs (AMD EPYC)."]}}